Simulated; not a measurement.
{"formula": "YCo3GeB", "space_group": "P6/mmm", "property": "electric field gradients and quadrupole couplings", "method": {"name": "r²SCAN", "program": "dft", "known_error": "In our tests on 74 crystals, none a known magnet or with a U, 83 quadrupole couplings lay typically 10% from the measured ones, but small ones can be far off, and in four salts with nearly degenerate d orbitals Fe's Mössbauer splittings were mostly 1.6 to 3 times too large."}, "notes": ["The gradients are for atoms at rest. Vzz is the tensor's principal value of largest size. A coupling is the size of eQVzz/h, for the isotope's tabulated quadrupole moment Q (Stone, IAEA, INDC(NDS)-0833, 2021). A site's number counts its element's sites in the structure's order.", "The gradients are those of the magnetic state, whose order, uneven filling of the orbitals or slight distortion can give a site a gradient or an asymmetry that the structure's symmetry forbids. Where it makes a site's atoms differ, the largest is given. An NQR line leaves out the hyperfine field of that order, which would split it.", "The remaining notes are on the crystal's structure and ground state.", "r²SCAN puts the magnetic metals Cr, Fe and Co too low in energy beside many of their compounds, so one that has been made can seem unstable, most of all where that element is among its competing phases."], "caution": "Some of these results are doubtful; see the notes after them.", "values": {"sites": {"Y1": {"Vzz_1e21_V_per_m2": 4.74, "asymmetry": 0.0}, "Y2": {"Vzz_1e21_V_per_m2": 12.0, "asymmetry": 0.0}, "Co": {"Vzz_1e21_V_per_m2": -1.07, "asymmetry": 0.06, "isotope": "59Co", "quadrupole_coupling_size_MHz": 10.9, "highest_NQR_line_MHz": 2.34}, "Ge": {"Vzz_1e21_V_per_m2": -10.3, "asymmetry": 0.0, "isotope": "73Ge", "quadrupole_coupling_size_MHz": 48.7, "highest_NQR_line_MHz": 8.12}, "B": {"Vzz_1e21_V_per_m2": -0.23, "asymmetry": 0.0, "Vzz_axis": "along c", "isotope": "11B", "quadrupole_coupling_size_MHz": 0.226, "highest_NQR_line_MHz": 0.113}}}, "structure": {"cell": {"a": 5.151, "c": 6.495}, "sites": [["Y", "1a", 0, 0, 0], ["Y", "1b", 0, 0, 0.5], ["Co", "6i", 0.5, 0, 0.2906], ["Ge", "2c", "1/3", "2/3", 0], ["B", "2d", "1/3", "2/3", 0.5]], "relaxed_in": "r²SCAN", "starting_structure": "a calculated one, made by putting other elements into a structure from the Materials Project or the Crystallography Open Database and relaxing it with the learned potential PET-OMat"}, "ground_state": {"method": "r²SCAN", "program": "dft", "energy_above_hull_meV_per_atom": 26, "magnetic_order": "antiferromagnetic", "kind_of_order_is_decided_in_this_method": false}, "notes_on_the_results": {"notes": ["By Löwdin's projections, B's p orbital along the axis of Vzz holds 0.94 electrons, and the two across it 0.93 each on average. These counts move charge from anions to cations, so they compare only between sites with like neighbours, and to about 0.03 electron. In our tests an imbalance of under 0.2 electron followed the gradient poorly.", "At Y1, Y2, Co and Ge, a coarser mesh of k-points may change the gradient by up to a quarter, or by 0.04 × 10²¹ V/m² where it is small.", "The remaining notes are on the crystal's structure and ground state.", "The magnetic order is undecided, since the lowest states are too close to rank with confidence. DFT often gives a metal weak moments that the real one lacks, so this one's may not be real."]}, "run_times": {"this_property": ["r²SCAN single point with electric field gradients, 2 runs (24 atoms, spin-polarised): 40 s (400 k-points) and 52 s (735 k-points) on 16 vCPUs (AMD EPYC).", "r²SCAN single point (24 atoms, 400 k-points, spin-polarised): 63 s on 16 vCPUs (AMD EPYC).", "Together these used 41 vCPU-minutes."]}}